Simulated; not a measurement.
{"material": "Cu(111) on BaWO₄(001) (scheelite structure)", "family": "metal films on oxides and halides", "design": {"metal": "Cu(111)", "substrate": "BaWO4(001)"}, "interface": "Cu(111) on BaWO₄(001) (scheelite structure)", "metal_structure": "fcc", "model": "A clean film on a clean face, at 0 K. It is strained to a common cell with at least six of its atoms to a layer, and never to a smaller one or a multiple of that, even where the two lattices match, so it usually meets the face at many different sites. The work of adhesion is the work to part them, or twice the metal's surface energy if that is less. The contact angle follows from it by the Young–Dupré equation.", "method": "r²SCAN+rVV10 with PAW at 450 eV, in the DFT code. The learned potential PET-MAD searched for the face's reconstruction and the film's placing, and DFT relaxed the lowest that it found, with the ceramic's lower half held and the film's outer layers rigid. There is no dipole correction. Each material's crystal and surface energy, and an insulator's band edges, were calculated once beforehand, and aren't among this design's timed runs.", "check_against_measurements": {"summary": "The work of adhesion was compared with published wetting, mostly read at second hand (Harding 1970, Ogino 1973, Li 1992, Gladkikh 2015, and others). Nearly all is of liquid drops, whose works were divided by 0.78, the median ratio of the liquids' measured tensions to the calculated surface energies. On 46 pairs, changes were 0.73 J/m² off, against 0.84 for predicting none, but changes of substrate alone were no better than predicting none, and Fe, Co and Ni on silica came out about 1 J/m² too low. So the least change is supported only for a change of metal. A single contact angle, fitted to all pairs, does better, at 0.60. Pairs that reacted in the laboratory were left out, though some are allowed here, such as Ti on MgO. The angle was not scored, and the height and the barrier are unchecked. Three pairs that were found later, on Y₂O₃ and BaTiO₃, were missed by 0.4 to 0.6 J/m², and leave those figures nearly as they are. Only 16 of the listed crystals were compared, so the rest are unchecked, as are films of Sb, Bi and compounds.", "properties": {"work of adhesion": {"bar": "missed, with an error in a change of 0.73 J/m² where at most 0.45 was allowed, and 73% of signs right where 80% were needed", "least_change_taken_as_resolved": "0.8 J/m²"}}, "failed": {"a work of adhesion's change between two substrates": "an error in a change of 0.68 J/m², against a bar of 0.45 and 0.60 for predicting no change"}}, "warnings": ["There is no Hubbard U, and no spin unless the metal is a magnet, so electrons that pass to the oxide's cations are poorly described."], "work_of_adhesion_J_per_m2": 0.58, "work_to_part_J_per_m2": 0.58, "work_to_part_before_sides_relax_J_per_m2": 0.65, "work_to_part_by_PET_MAD_J_per_m2": 0.37, "given_back_as_sides_relax_J_per_m2": {"film": 0.04, "ceramic": 0.03}, "contact_angle_degrees": 133, "metal_surface_energy_J_per_m2": 1.85, "ceramic_surface_energy_mean_of_both_faces_J_per_m2": 0.58, "first_layer_above_highest_ceramic_atom_angstrom": 2.23, "first_layer_to_nearest_ceramic_atom": {"Cu–O": {"least_angstrom": 2.14, "mean_angstrom": 2.87, "film_atoms": 23, "film_atoms_near_the_least": 6, "near_means_within_angstrom": 0.35}, "Cu–Ba": {"least_angstrom": 3.29, "mean_angstrom": 3.88, "film_atoms": 23, "film_atoms_near_the_least": 7, "near_means_within_angstrom": 0.35}, "Cu–W": {"least_angstrom": 3.41, "mean_angstrom": 4.05, "film_atoms": 23, "film_atoms_near_the_least": 9, "near_means_within_angstrom": 0.35}}, "in_the_top_angstrom_of_a_cell_of_the_bare_face": "2 O and 1 Ba", "area_angstrom2": 126.1, "film_principal_strains": [0.0455, -0.0449], "angle_as_laid_between_film_shortest_in_plane_bond_and_face_shortest_repeat_degrees": 11.3, "k_mesh": [2, 2, 1], "electron_barrier_with_HSE06_edges_eV": 2.09, "ceramic_HSE06_gap_on_its_mesh_eV": 6.33, "barrier_range_over_the_middle_atoms_eV": 0.2, "barrier_definition": "The bulk's HSE06 conduction edge, lined up on the electrostatic potential at the slab's middle atoms, less the slab's r²SCAN+rVV10 Fermi level. The range is the span of those atoms' line-ups. That span is between single sites of a thin, relaxed slab, and isn't the mean's error. In 173 test designs the innermost atoms alone moved the mean by at most about 0.25 eV.", "bulk_HSE06_and_r2SCAN_edges_seconds_on_16_CPUs": 168, "crystals": ["BaWO₄ is indexed in I41/a, with a = 5.615 Å, c = 12.570 Å, as DFT relaxed it. It started from the Materials Project's entry mp-19048, which PET-MAD relaxed first."], "structure_relaxed_by_PET_MAD": {"cell_angstrom": [[11.23, 0.0, 0.0], [0.0, 11.23, 0.0], [0.0, 0.0, 30.728]], "elements": ["O", "O", "O", "O", "O", "O", "O", "O", "Ba", "Ba", "Ba", "Ba", "W", "W", "W", "W", "O", "O", "O", "O", "O", "O", "O", "O", "O", "O", "O", "O", "O", "O", "O", "O", "Ba", "Ba", "Ba", "Ba", "W", "W", "W", "W", "O", "O", "O", "O", "O", "O", "O", "O", "O", "O", "O", "O", "O", "O", "O", "O", "Ba", "Ba", "Ba", "Ba", "W", "W", "W", "W", "O", "O", "O", "O", "O", "O", "O", "O", "O", "O", "O", "O", "O", "O", "O", "O", "Ba", "Ba", "Ba", "Ba", "W", "W", "W", "W", "O", "O", "O", "O", "O", "O", "O", "O", "Cu", "Cu", "Cu", "Cu", "Cu", "Cu", "Cu", "Cu", "Cu", "Cu", "Cu", "Cu", "Cu", "Cu", "Cu", "Cu", "Cu", "Cu", "Cu", "Cu", "Cu", "Cu", "Cu", "Cu", "Cu", "Cu", "Cu", "Cu", "Cu", "Cu", "Cu", "Cu", "Cu", "Cu", "Cu", "Cu", "Cu", "Cu", "Cu", "Cu", "Cu", "Cu", "Cu", "Cu", "Cu", "Cu", "Cu", "Cu", "Cu", "Cu", "Cu", "Cu", "Cu", "Cu", "Cu", "Cu", "Cu", "Cu", "Cu", "Cu", "Cu", "Cu", "Cu", "Cu", "Cu", "Cu", "Cu", "Cu", "Cu", "Cu", "Cu", "Cu", "Cu", "Cu", "Cu", "Cu", "Cu", "Cu", "Cu", "Cu", "Cu", "Cu", "Cu", "Cu", "Cu", "Cu", "Cu", "Cu", "Cu", "Cu", "Cu", "Cu"], "positions_angstrom": [[4.816, 1.609, 5.5], [4.816, 7.224, 5.5], [10.431, 1.609, 5.5], [10.431, 7.224, 5.5], [0.796, 4.017, 5.501], [0.796, 9.631, 5.501], [6.411, 4.017, 5.501], [6.411, 9.631, 5.501], [2.811, -0.0, 6.404], [2.811, 5.615, 6.404], [8.426, -0.0, 6.404], [8.426, 5.615, 6.404], [0.002, 2.81, 6.517], [0.002, 8.425, 6.517], [5.617, 2.81, 6.517], [5.617, 8.425, 6.517], [4.321, 3.636, 7.463], [4.321, 9.251, 7.463], [9.936, 3.636, 7.463], [9.936, 9.251, 7.463], [1.304, 1.982, 7.453], [1.304, 7.596, 7.453], [6.919, 1.982, 7.453], [6.919, 7.596, 7.453], [4.326, 0.741, 8.534], [4.326, 6.356, 8.534], [9.941, 0.741, 8.534], [9.941, 6.356, 8.534], [1.295, 4.875, 8.536], [1.295, 10.49, 8.536], [6.91, 4.875, 8.536], [6.91, 10.49, 8.536], [2.808, 2.806, 9.549], [2.808, 8.421, 9.549], [8.423, 2.806, 9.549], [8.423, 8.421, 9.549], [0.001, 11.229, 9.524], [0.001, 5.614, 9.524], [5.616, 11.229, 9.524], [5.616, 5.614, 9.524], [0.719, 1.291, 10.527], [0.719, 6.906, 10.527], [6.333, 1.291, 10.527], [6.333, 6.906, 10.527], [4.896, 4.324, 10.527], [4.896, 9.938, 10.527], [10.511, 4.324, 10.527], [10.511, 9.938, 10.527], [2.11, 4.314, 11.846], [2.08, 9.94, 11.734], [7.697, 4.344, 11.746], [7.709, 9.964, 11.89], [3.529, 1.287, 11.736], [3.5, 6.917, 11.854], [9.13, 1.268, 11.893], [9.144, 6.889, 11.754], [-0.004, 2.797, 12.678], [-0.01, 8.412, 12.651], [5.621, 2.811, 12.641], [5.615, 8.428, 12.682], [2.806, 11.227, 12.717], [2.804, 5.612, 12.842], [8.422, 11.228, 12.914], [8.42, 5.614, 12.752], [1.529, 0.733, 13.731], [1.515, 6.329, 13.857], [7.141, 0.782, 13.904], [7.135, 6.38, 13.742], [4.094, 4.89, 13.854], [4.081, 10.488, 13.73], [9.703, 4.845, 13.741], [9.708, 10.449, 13.898], [1.496, 3.481, 14.984], [1.395, 9.089, 14.86], [7.097, 3.612, 14.797], [7.175, 9.26, 14.927], [4.214, 2.124, 14.841], [4.114, 7.743, 15.007], [9.667, 1.976, 14.94], [9.738, 7.614, 14.82], [0.165, 0.087, 15.923], [-0.112, 5.487, 15.904], [5.441, -0.093, 15.918], [5.718, 5.71, 15.899], [2.948, 2.88, 15.839], [2.66, 8.338, 15.862], [8.271, 2.709, 15.788], [8.557, 8.524, 15.796], [3.658, 4.178, 16.836], [3.185, 9.68, 16.923], [8.968, 3.929, 16.886], [9.434, 9.697, 16.83], [2.418, 1.541, 16.901], [1.949, 7.03, 16.854], [7.38, 1.552, 16.827], [7.834, 7.32, 16.894], [8.415, 5.694, 19.133], [10.369, 7.155, 19.127], [9.828, 9.599, 18.923], [9.412, 12.048, 19.116], [8.94, 3.298, 18.995], [12.807, 6.264, 18.968], [12.257, 8.687, 19.14], [11.768, 11.095, 19.18], [11.312, 13.53, 19.087], [10.895, 4.759, 19.173], [14.836, 7.594, 19.12], [14.287, 10.049, 18.966], [13.757, 12.532, 18.963], [13.223, 3.788, 19.13], [17.141, 6.631, 19.161], [16.734, 9.093, 19.113], [16.245, 11.528, 19.181], [15.774, 13.938, 19.107], [15.246, 5.12, 19.002], [7.856, 8.078, 19.002], [7.418, 10.557, 19.132], [18.196, 12.992, 18.917], [17.688, 4.22, 19.136], [7.904, 4.243, 21.123], [9.832, 5.737, 21.159], [9.319, 8.179, 21.08], [8.885, 10.599, 21.106], [8.35, 13.059, 21.069], [12.292, 4.743, 21.161], [11.814, 7.172, 21.12], [11.263, 9.623, 21.131], [10.808, 12.091, 21.171], [10.307, 3.284, 21.129], [14.233, 6.18, 21.074], [13.751, 8.637, 21.108], [13.287, 11.058, 21.075], [12.785, 13.501, 21.099], [16.656, 5.205, 21.14], [16.184, 7.674, 21.17], [15.679, 10.105, 21.124], [15.177, 12.556, 21.114], [14.723, 3.75, 21.118], [7.393, 6.686, 21.142], [18.161, 9.116, 21.121], [17.673, 11.569, 21.151], [17.187, 13.976, 21.101], [7.363, 2.812, 23.172], [9.316, 4.277, 23.172], [8.828, 6.718, 23.172], [8.34, 9.159, 23.172], [7.852, 11.6, 23.172], [11.758, 3.3, 23.172], [11.269, 5.742, 23.172], [10.781, 8.183, 23.172], [10.293, 10.624, 23.172], [9.804, 13.065, 23.172], [13.71, 4.765, 23.172], [13.222, 7.206, 23.172], [12.734, 9.648, 23.172], [12.246, 12.089, 23.172], [16.152, 3.789, 23.172], [15.663, 6.23, 23.172], [15.175, 8.671, 23.172], [14.687, 11.112, 23.172], [14.199, 13.553, 23.172], [18.105, 5.253, 23.172], [17.616, 7.695, 23.172], [17.128, 10.136, 23.172], [16.64, 12.577, 23.172], [8.34, 5.416, 25.228], [10.293, 6.881, 25.228], [9.804, 9.322, 25.228], [9.316, 11.763, 25.228], [8.828, 2.975, 25.228], [12.734, 5.904, 25.228], [12.246, 8.346, 25.228], [11.758, 10.787, 25.228], [11.269, 13.228, 25.228], [10.781, 4.44, 25.228], [14.687, 7.369, 25.228], [14.199, 9.81, 25.228], [13.71, 12.251, 25.228], [13.222, 3.463, 25.228], [17.128, 6.393, 25.228], [16.64, 8.834, 25.228], [16.152, 11.275, 25.228], [15.663, 13.716, 25.228], [15.175, 4.928, 25.228], [7.852, 7.857, 25.228], [7.363, 10.298, 25.228], [18.105, 12.74, 25.228], [17.616, 3.951, 25.228]]}, "structure_relaxed_by_DFT": {"cell_angstrom": [[11.23, 0.0, 0.0], [0.0, 11.23, 0.0], [0.0, 0.0, 30.728]], "elements": ["O", "O", "O", "O", "O", "O", "O", "O", "Ba", "Ba", "Ba", "Ba", "W", "W", "W", "W", "O", "O", "O", "O", "O", "O", "O", "O", "O", "O", "O", "O", "O", "O", "O", "O", "Ba", "Ba", "Ba", "Ba", "W", "W", "W", "W", "O", "O", "O", "O", "O", "O", "O", "O", "O", "O", "O", "O", "O", "O", "O", "O", "Ba", "Ba", "Ba", "Ba", "W", "W", "W", "W", "O", "O", "O", "O", "O", "O", "O", "O", "O", "O", "O", "O", "O", "O", "O", "O", "Ba", "Ba", "Ba", "Ba", "W", "W", "W", "W", "O", "O", "O", "O", "O", "O", "O", "O", "Cu", "Cu", "Cu", "Cu", "Cu", "Cu", "Cu", "Cu", "Cu", "Cu", "Cu", "Cu", "Cu", "Cu", "Cu", "Cu", "Cu", "Cu", "Cu", "Cu", "Cu", "Cu", "Cu", "Cu", "Cu", "Cu", "Cu", "Cu", "Cu", "Cu", "Cu", "Cu", "Cu", "Cu", "Cu", "Cu", "Cu", "Cu", "Cu", "Cu", "Cu", "Cu", "Cu", "Cu", "Cu", "Cu", "Cu", "Cu", "Cu", "Cu", "Cu", "Cu", "Cu", "Cu", "Cu", "Cu", "Cu", "Cu", "Cu", "Cu", "Cu", "Cu", "Cu", "Cu", "Cu", "Cu", "Cu", "Cu", "Cu", "Cu", "Cu", "Cu", "Cu", "Cu", "Cu", "Cu", "Cu", "Cu", "Cu", "Cu", "Cu", "Cu", "Cu", "Cu", "Cu", "Cu", "Cu", "Cu", "Cu", "Cu", "Cu", "Cu"], "positions_angstrom": [[4.816, 1.609, 5.5], [4.816, 7.224, 5.5], [10.431, 1.609, 5.5], [10.431, 7.224, 5.5], [0.796, 4.017, 5.501], [0.796, 9.631, 5.501], [6.411, 4.017, 5.501], [6.411, 9.631, 5.501], [2.811, -0.0, 6.404], [2.811, 5.615, 6.404], [8.426, -0.0, 6.404], [8.426, 5.615, 6.404], [0.002, 2.81, 6.517], [0.002, 8.425, 6.517], [5.617, 2.81, 6.517], [5.617, 8.425, 6.517], [4.321, 3.636, 7.463], [4.321, 9.251, 7.463], [9.936, 3.636, 7.463], [9.936, 9.251, 7.463], [1.304, 1.982, 7.453], [1.304, 7.596, 7.453], [6.919, 1.982, 7.453], [6.919, 7.596, 7.453], [4.326, 0.741, 8.534], [4.326, 6.356, 8.534], [9.941, 0.741, 8.534], [9.941, 6.356, 8.534], [1.295, 4.875, 8.536], [1.295, 10.49, 8.536], [6.91, 4.875, 8.536], [6.91, 10.49, 8.536], [2.808, 2.806, 9.549], [2.808, 8.421, 9.549], [8.423, 2.806, 9.549], [8.423, 8.421, 9.549], [0.001, 11.229, 9.524], [0.001, 5.614, 9.524], [5.616, 11.229, 9.524], [5.616, 5.614, 9.524], [0.719, 1.291, 10.527], [0.719, 6.906, 10.527], [6.333, 1.291, 10.527], [6.333, 6.906, 10.527], [4.896, 4.324, 10.527], [4.896, 9.938, 10.527], [10.511, 4.324, 10.527], [10.511, 9.938, 10.527], [2.098, 4.32, 11.754], [2.081, 9.959, 11.687], [7.695, 4.347, 11.698], [7.708, 9.959, 11.785], [3.534, 1.273, 11.688], [3.515, 6.906, 11.757], [9.132, 1.264, 11.784], [9.148, 6.872, 11.693], [-0.012, 2.798, 12.692], [-0.005, 8.416, 12.644], [5.617, 2.81, 12.652], [5.62, 8.428, 12.695], [2.807, 11.23, 12.698], [2.806, 5.612, 12.758], [8.42, 11.227, 12.814], [8.421, 5.612, 12.718], [1.527, 0.747, 13.698], [1.518, 6.338, 13.762], [7.128, 0.76, 13.794], [7.136, 6.378, 13.699], [4.094, 4.891, 13.765], [4.086, 10.482, 13.697], [9.704, 4.846, 13.703], [9.712, 10.462, 13.793], [1.475, 3.52, 14.88], [1.463, 9.176, 14.717], [7.107, 3.621, 14.714], [7.169, 9.253, 14.834], [4.147, 2.047, 14.735], [4.145, 7.731, 14.905], [9.671, 1.963, 14.826], [9.739, 7.606, 14.695], [0.121, 0.063, 15.894], [-0.09, 5.542, 15.887], [5.491, -0.078, 15.898], [5.701, 5.692, 15.89], [2.9, 2.843, 15.741], [2.703, 8.4, 15.746], [8.305, 2.734, 15.704], [8.54, 8.476, 15.699], [3.661, 4.116, 16.715], [3.24, 9.705, 16.841], [9.013, 3.941, 16.792], [9.409, 9.634, 16.746], [2.324, 1.562, 16.844], [1.938, 7.132, 16.72], [7.439, 1.568, 16.742], [7.849, 7.245, 16.769], [8.399, 5.675, 19.112], [10.361, 7.118, 19.122], [9.836, 9.566, 18.924], [9.397, 12.018, 19.103], [8.924, 3.264, 19.015], [12.792, 6.196, 19.052], [12.254, 8.635, 19.116], [11.768, 11.055, 19.152], [11.303, 13.488, 19.09], [10.878, 4.716, 19.142], [14.81, 7.571, 19.114], [14.275, 10.029, 18.944], [13.756, 12.508, 18.954], [13.224, 3.754, 19.124], [17.14, 6.619, 19.136], [16.718, 9.071, 19.091], [16.232, 11.517, 19.152], [15.76, 13.934, 19.095], [15.237, 5.129, 19.035], [7.854, 8.081, 19.036], [7.403, 10.542, 19.115], [18.175, 12.984, 18.931], [17.67, 4.21, 19.128], [7.902, 4.241, 21.11], [9.832, 5.726, 21.139], [9.324, 8.171, 21.075], [8.875, 10.596, 21.093], [8.358, 13.048, 21.065], [12.289, 4.74, 21.149], [11.802, 7.181, 21.131], [11.268, 9.621, 21.116], [10.812, 12.08, 21.151], [10.314, 3.28, 21.122], [14.237, 6.187, 21.096], [13.751, 8.638, 21.082], [13.281, 11.06, 21.06], [12.782, 13.5, 21.093], [16.662, 5.21, 21.14], [16.188, 7.677, 21.15], [15.679, 10.106, 21.109], [15.179, 12.554, 21.1], [14.72, 3.752, 21.104], [7.391, 6.684, 21.126], [18.152, 9.121, 21.118], [17.664, 11.572, 21.134], [17.181, 13.984, 21.099], [7.373, 2.825, 23.153], [9.326, 4.29, 23.153], [8.838, 6.731, 23.153], [8.35, 9.172, 23.153], [7.861, 11.614, 23.153], [11.767, 3.313, 23.153], [11.279, 5.755, 23.153], [10.791, 8.196, 23.153], [10.303, 10.637, 23.153], [9.814, 13.078, 23.153], [13.72, 4.778, 23.153], [13.232, 7.219, 23.153], [12.744, 9.66, 23.153], [12.256, 12.102, 23.153], [16.161, 3.802, 23.153], [15.673, 6.243, 23.153], [15.185, 8.684, 23.153], [14.697, 11.125, 23.153], [14.208, 13.566, 23.153], [18.114, 5.266, 23.153], [17.626, 7.708, 23.153], [17.138, 10.149, 23.153], [16.65, 12.59, 23.153], [8.35, 5.429, 25.209], [10.303, 6.894, 25.209], [9.814, 9.335, 25.209], [9.326, 11.776, 25.209], [8.838, 2.988, 25.209], [12.744, 5.917, 25.209], [12.256, 8.358, 25.209], [11.767, 10.8, 25.209], [11.279, 13.241, 25.209], [10.791, 4.453, 25.209], [14.697, 7.382, 25.209], [14.208, 9.823, 25.209], [13.72, 12.264, 25.209], [13.232, 3.476, 25.209], [17.138, 6.406, 25.209], [16.65, 8.847, 25.209], [16.161, 11.288, 25.209], [15.673, 13.729, 25.209], [15.185, 4.941, 25.209], [7.861, 7.87, 25.209], [7.373, 10.312, 25.209], [18.114, 12.753, 25.209], [17.626, 3.964, 25.209]]}, "run_times": ["search of a film's placings with PET-MAD (188 atoms): 399 s on 16 vCPUs (AMD EPYC).", "r²SCAN+rVV10 relaxation of a slab, 5 runs (92 to 188 atoms): 48 to 734 s each on 16 vCPUs (AMD EPYC, Intel Xeon).", "r²SCAN+rVV10 levels of a slab (188 atoms): 235 s on 16 vCPUs (Intel Xeon)."]}